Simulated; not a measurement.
{"material": "amorphous Si₀.₇P₀.₃O₂.₁₅ on monolayer WSe₂", "family": "amorphous insulators on monolayer channels", "design": {"channel": "WSe2", "host": "Si", "guest": "P", "share": 0.3, "nitrogen": 0}, "what": "one cell of amorphous Si₀.₇P₀.₃O₂.₁₅", "formula": "O73P10Si24", "method": "Quenched from the melt with the learned potential PET-MAD, which also gave the vibrations, and relaxed with its cell in r²SCAN (our DFT code). The gap with vibrations is from one snapshot, so its difference from the gap at rest is noisy. A gap is at Γ. It passes over one filled level for every 20 anions, and up to as many empty ones that are spread over fewer than ten atoms. The optical permittivity is from r²SCAN in VASP.", "check_against_measurements": {"summary": "This method failed its check, against 20 barriers for holes by photoemission on MoS₂ and WS₂ of one or more layers. A change of insulator was 1.31 eV off (root mean square), where 0.5 was allowed and predicting no change gives 1.28. The values were 1.0 eV off, and the worst, one each of TiO₂ and ZnO, 2.5 eV. Three changes of channel on silica were 0.95 eV off, against 0.57. Six conduction edges by internal photoemission were from 0.4 eV too low to 1.4 eV too high. These figures are from before hydrogen was tethered to the anions in the melt. The channel's gap, which the barrier for electrons subtracts, is unchecked, as are the density, the permittivity and the bonds.", "properties": {}}, "caveats": ["By our own rule, a cell is partly crystallised if its cations' strongest Bragg peak is over half a perfect crystal's. Glassy ones have 0.15 to 0.4 of it, and some lie between.", "The hybrid's gaps of these glasses can miss those of real films by about 2 eV either way. Silica's is 9.9 eV against a measured 8.9 (Afanas'ev and Stesmans, 2000)."], "quench_ps": 13.8, "partly_crystallised": false, "density_g_cm3": 2.239, "optical_permittivity_zz": 2.143, "gap_ev": {"r2scan": 5.382, "hse06": 6.5, "dielectric_dependent_pbe0": 9.536, "dielectric_dependent_pbe0_with_vibrations": 9.313}, "cations": {"P": {"anions_around": 4.0, "median_bond_angstrom": 1.563}, "Si": {"anions_around": 4.0, "median_bond_angstrom": 1.617}}, "largest_force_left_ev_angstrom": 0.03, "structure_from_learned_potential": {"lattice_angstrom": [[11.731, 0.0, 0.0], [0.0, 11.731, 0.0], [0.0, 0.0, 11.731]], "sites_fractional": [["Si", 0.9873, 0.506, 0.8279], ["Si", 0.9159, 0.4912, 0.5783], ["P", 0.9377, 0.8969, 0.1108], ["O", 0.1502, 0.9375, 0.5584], ["O", 0.5344, 0.2161, 0.3817], ["Si", 0.135, 0.3172, 0.7838], ["O", 0.412, 0.6396, 0.1704], ["Si", 0.0288, 0.3984, 0.3786], ["O", 0.3867, 0.0491, 0.3312], ["O", 0.1847, 0.2633, 0.9026], ["O", 0.0109, 0.2575, 0.7603], ["O", 0.9689, 0.6182, 0.908], ["O", 0.7879, 0.8945, 0.7217], ["O", 0.0653, 0.7513, 0.6355], ["O", 0.8864, 0.1807, 0.9309], ["O", 0.6169, 0.7581, 0.7264], ["O", 0.5411, 0.6921, 0.003], ["O", 0.95, 0.5399, 0.7002], ["O", 0.884, 0.5954, 0.4927], ["Si", 0.6382, 0.9876, 0.4798], ["O", 0.1754, 0.9903, 0.3461], ["Si", 0.8607, 0.6824, 0.9605], ["O", 0.4512, 0.4896, 0.024], ["O", 0.8977, 0.7961, 0.0381], ["O", 0.1728, 0.0664, 0.9704], ["O", 0.5666, 0.0772, 0.9672], ["Si", 0.953, 0.7746, 0.3387], ["Si", 0.3394, 0.6446, 0.5242], ["O", 0.9933, 0.0588, 0.4673], ["P", 0.0945, 0.586, 0.2262], ["P", 0.7126, 0.4986, 0.0781], ["O", 0.8363, 0.2022, 0.5516], ["O", 0.0753, 0.535, 0.1151], ["O", 0.8017, 0.418, 0.5924], ["O", 0.4608, 0.697, 0.576], ["O", 0.6077, 0.5488, 0.1489], ["P", 0.128, 0.8055, 0.5437], ["O", 0.3425, 0.1263, 0.8632], ["O", 0.2475, 0.7588, 0.5116], ["Si", 0.8927, 0.277, 0.8318], ["P", 0.331, 0.8251, 0.8899], ["O", 0.7755, 0.0019, 0.4798], ["O", 0.5254, 0.1289, 0.1762], ["O", 0.3398, 0.8297, 0.2869], ["P", 0.2601, 0.1715, 0.9581], ["P", 0.7155, 0.8213, 0.791], ["O", 0.722, 0.5812, 0.3436], ["Si", 0.5124, 0.1011, 0.3078], ["O", 0.1131, 0.4497, 0.8159], ["O", 0.6253, 0.2929, 0.5825], ["Si", 0.9332, 0.2556, 0.2749], ["O", 0.5495, 0.2987, 0.0356], ["O", 0.7793, 0.724, 0.8579], ["O", 0.9047, 0.3882, 0.3124], ["O", 0.0644, 0.9142, 0.0918], ["Si", 0.2945, 0.9606, 0.2829], ["Si", 0.5316, 0.2141, 0.5208], ["O", 0.6917, 0.6698, 0.5392], ["O", 0.7879, 0.6042, 0.0479], ["O", 0.3204, 0.0784, 0.6491], ["O", 0.4975, 0.9985, 0.7716], ["O", 0.0157, 0.419, 0.5141], ["O", 0.1093, 0.501, 0.3291], ["Si", 0.1898, 0.9531, 0.0472], ["O", 0.9902, 0.6653, 0.2626], ["Si", 0.3632, 0.0294, 0.7654], ["Si", 0.7573, 0.2917, 0.6198], ["O", 0.2938, 0.912, 0.793], ["O", 0.8741, 0.0047, 0.076], ["O", 0.7799, 0.2641, 0.7539], ["O", 0.7256, 0.1669, 0.0888], ["O", 0.5699, 0.0839, 0.5531], ["Si", 0.5855, 0.7466, 0.5894], ["O", 0.9234, 0.8742, 0.2389], ["P", 0.5017, 0.6043, 0.0808], ["P", 0.5302, 0.4019, 0.9534], ["O", 0.7698, 0.4024, 0.1294], ["Si", 0.8644, 0.1044, 0.4605], ["O", 0.902, 0.4073, 0.8793], ["Si", 0.3327, 0.6926, 0.274], ["O", 0.4041, 0.2535, 0.5548], ["O", 0.2856, 0.5404, 0.5829], ["O", 0.654, 0.8858, 0.8924], ["O", 0.0618, 0.2681, 0.3357], ["Si", 0.5405, 0.9634, 0.8982], ["O", 0.2713, 0.9828, 0.1494], ["O", 0.4319, 0.8932, 0.9523], ["Si", 0.8563, 0.1478, 0.0594], ["O", 0.2208, 0.2853, 0.6826], ["O", 0.2, 0.667, 0.2363], ["O", 0.2309, 0.8408, 0.979], ["O", 0.8517, 0.1611, 0.3341], ["O", 0.49, 0.3736, 0.8404], ["O", 0.6018, 0.0033, 0.3468], ["O", 0.9417, 0.2135, 0.1438], ["P", 0.7725, 0.6449, 0.4366], ["O", 0.0548, 0.8048, 0.424], ["O", 0.3175, 0.2059, 0.0621], ["Si", 0.129, 0.041, 0.4666], ["O", 0.3491, 0.7089, 0.8542], ["O", 0.5975, 0.8669, 0.5265], ["O", 0.8277, 0.7634, 0.3962], ["Si", 0.5904, 0.1695, 0.0652], ["O", 0.6516, 0.4668, 0.9582], ["O", 0.195, 0.1575, 0.4987], ["Si", 0.2842, 0.2005, 0.5948], ["O", 0.3711, 0.6299, 0.3868]]}, "structure_after_r2scan": {"lattice_angstrom": [[11.582, -0.011, -0.022], [-0.011, 11.446, -0.381], [-0.022, -0.381, 12.051]], "sites_fractional": [["Si", 0.991, 0.5158, 0.831], ["Si", 0.9251, 0.5041, 0.5884], ["P", 0.9335, 0.9018, 0.1112], ["O", 0.1533, 0.934, 0.5453], ["O", 0.5344, 0.2244, 0.3941], ["Si", 0.1357, 0.3144, 0.8004], ["O", 0.4147, 0.6476, 0.1638], ["Si", 0.0362, 0.4077, 0.3897], ["O", 0.3766, 0.0641, 0.3284], ["O", 0.1807, 0.2656, 0.9179], ["O", 0.0112, 0.2509, 0.774], ["O", 0.9723, 0.631, 0.916], ["O", 0.8028, 0.8784, 0.722], ["O", 0.0572, 0.7497, 0.6114], ["O", 0.8766, 0.1969, 0.94], ["O", 0.6144, 0.7601, 0.7169], ["O", 0.5476, 0.6963, 0.0058], ["O", 0.9656, 0.5568, 0.7082], ["O", 0.8853, 0.599, 0.5003], ["Si", 0.6335, 0.9899, 0.4773], ["O", 0.1679, 0.9949, 0.341], ["Si", 0.8518, 0.6867, 0.9561], ["O", 0.4507, 0.4917, 0.0164], ["O", 0.8752, 0.8083, 0.0341], ["O", 0.1611, 0.0665, 0.9831], ["O", 0.562, 0.0771, 0.9777], ["Si", 0.9483, 0.7699, 0.3231], ["Si", 0.3396, 0.6321, 0.5058], ["O", 0.9911, 0.059, 0.4702], ["P", 0.0978, 0.5755, 0.2256], ["P", 0.7165, 0.4975, 0.0728], ["O", 0.8321, 0.2108, 0.5454], ["O", 0.0891, 0.4974, 0.1263], ["O", 0.8125, 0.4282, 0.6131], ["O", 0.4561, 0.6949, 0.5674], ["O", 0.6103, 0.551, 0.1435], ["P", 0.1247, 0.7996, 0.5251], ["O", 0.3264, 0.115, 0.8666], ["O", 0.2431, 0.7465, 0.4941], ["Si", 0.8888, 0.2804, 0.8362], ["P", 0.3319, 0.8166, 0.8778], ["O", 0.7726, 0.0019, 0.4688], ["O", 0.5272, 0.1337, 0.1878], ["O", 0.3399, 0.8346, 0.2901], ["P", 0.2539, 0.1685, 0.9659], ["P", 0.7188, 0.8157, 0.7849], ["O", 0.7257, 0.5528, 0.35], ["Si", 0.5078, 0.1083, 0.3142], ["O", 0.1158, 0.4527, 0.8285], ["O", 0.6258, 0.31, 0.5923], ["Si", 0.9405, 0.2595, 0.2826], ["O", 0.5451, 0.302, 0.0518], ["O", 0.77, 0.7127, 0.8518], ["O", 0.9081, 0.3931, 0.3285], ["O", 0.063, 0.898, 0.0896], ["Si", 0.2893, 0.9652, 0.2796], ["Si", 0.5325, 0.2251, 0.5295], ["O", 0.69, 0.6727, 0.5294], ["O", 0.7849, 0.6065, 0.0399], ["O", 0.3239, 0.0738, 0.6517], ["O", 0.4996, 0.0037, 0.775], ["O", 0.0251, 0.4283, 0.5226], ["O", 0.1062, 0.5174, 0.3403], ["Si", 0.186, 0.9476, 0.0453], ["O", 0.9887, 0.6609, 0.239], ["Si", 0.3619, 0.0233, 0.7639], ["Si", 0.7598, 0.3005, 0.6264], ["O", 0.2997, 0.8969, 0.7799], ["O", 0.8845, 0.0183, 0.0821], ["O", 0.7804, 0.2599, 0.7524], ["O", 0.7249, 0.1717, 0.0996], ["O", 0.5738, 0.0933, 0.5556], ["Si", 0.5817, 0.7481, 0.5821], ["O", 0.9174, 0.8759, 0.2344], ["P", 0.5052, 0.6086, 0.0772], ["P", 0.5282, 0.3891, 0.9589], ["O", 0.7824, 0.4083, 0.1238], ["Si", 0.8628, 0.1071, 0.4555], ["O", 0.897, 0.4201, 0.8721], ["Si", 0.3348, 0.6938, 0.2705], ["O", 0.4034, 0.2574, 0.5682], ["O", 0.2891, 0.5207, 0.5487], ["O", 0.6606, 0.8922, 0.8833], ["O", 0.0716, 0.2741, 0.3409], ["Si", 0.5418, 0.9651, 0.8954], ["O", 0.2691, 0.9734, 0.1476], ["O", 0.4338, 0.8883, 0.9403], ["Si", 0.8569, 0.163, 0.0654], ["O", 0.2238, 0.28, 0.7028], ["O", 0.2015, 0.6639, 0.2314], ["O", 0.2291, 0.841, 0.9624], ["O", 0.8604, 0.1588, 0.3324], ["O", 0.4877, 0.3414, 0.8518], ["O", 0.5886, 0.0014, 0.3504], ["O", 0.9463, 0.2276, 0.1503], ["P", 0.7746, 0.6342, 0.4344], ["O", 0.0527, 0.8004, 0.4073], ["O", 0.3211, 0.2029, 0.0644], ["Si", 0.1277, 0.0413, 0.4654], ["O", 0.3492, 0.6941, 0.847], ["O", 0.5925, 0.8707, 0.5261], ["O", 0.8252, 0.7498, 0.3821], ["Si", 0.5879, 0.1712, 0.0786], ["O", 0.653, 0.452, 0.9581], ["O", 0.1951, 0.1583, 0.5096], ["Si", 0.2858, 0.1993, 0.6065], ["O", 0.3802, 0.6272, 0.3722]]}, "run_times": ["r²SCAN and HSE06 on the channel in our DFT code, 2 runs (3 to 12 atoms): 24 to 45 s each on 16 vCPUs (AMD EPYC, Intel Xeon).", "melt, quench and vibrations of the glass with PET-MAD, 6 runs (107 atoms): 1,689 to 2,292 s each on 4 vCPUs (AMD EPYC).", "r²SCAN relaxation of the glass in our DFT code, 6 runs (107 atoms): 137 to 376 s each on 16 vCPUs (AMD EPYC).", "levels of the glass in our DFT code, once with HSE06 and twice with dielectric-dependent PBE0, 6 runs (107 atoms): 205 to 397 s each on 16 vCPUs (AMD EPYC, Intel Xeon).", "melt and quench of the film with PET-MAD, 16 runs (138 atoms): 915 to 2,946 s each on 4 vCPUs (AMD EPYC, Intel Xeon).", "relaxation of the sheet on the film with PET-MAD and D3, 16 runs (174 atoms): 350 to 771 s each on 4 vCPUs (AMD EPYC).", "r²SCAN+rVV10 relaxation of the stack in our DFT code, 16 runs (174 atoms): 78 to 376 s each on 16 vCPUs (AMD EPYC, Intel Xeon)."]}